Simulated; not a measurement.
{"formula": "TmAu2", "space_group": "I4/mmm", "property": "relaxed structure and ground state", "method": {"name": "LDA", "program": "our DFT code", "in_general": "The crystal is relaxed with density functional theory in our DFT code, a plane-wave PAW code, using LDA, the local density approximation, with spin. DFT starts from a learned potential's guess (PET-MAD or PET-OMat) where that lies near the starting structure, and from the starting structure too where the guess goes far. A few collinear magnetic orders are tried wherever a moment survives, and the relaxation keeps the starting symmetry unless such an order lowers it. All this is at 0 K, for perfectly ordered crystals, without zero-point energy, spin–orbit coupling, a Hubbard U or long-range dispersion forces.", "caveats": ["Holding 4f in the core can leave false steps in formation energy against La and Lu, which keep it in the valence. We haven't measured them in LDA. A frozen 4f shell overstates the lanthanides' contraction. In our r²SCAN tests against measured cells, insulators' volumes were typically 2% too large with Pr or Nd and 1 to 2% too small with Dy to Tm, against 0.5% too large with Y, La or Lu.", "Its PAW files were made for PBE, and in tests two programs' LDA formation energies typically differed by 0.01 eV per atom, and by 0.02 in oxides.", "Our PAW files hold the 4f electrons of Tm in the core, as those of a trivalent ion, so its 4f moments and levels are left out unless a method treats that shell by name."]}, "notes": ["Tm is calculated as trivalent, with its 4f electrons held in the core, so their moment and levels are left out. Its PAW file is pslibrary's, regenerated by Quantum ESPRESSO 7.5's atomic code with an added f projector that was set by agreement with VASP.", "Holding 4f in the core can leave false steps in formation energy against La and Lu, which keep it in the valence. We haven't measured them in LDA. A frozen 4f shell overstates the lanthanides' contraction. In our r²SCAN tests against measured cells, insulators' volumes were typically 2% too large with Pr or Nd and 1 to 2% too small with Dy to Tm, against 0.5% too large with Y, La or Lu."], "values": {"volume_Å3_per_atom": 18.87, "density_g_per_cm3": 16.51, "formation_energy_eV_per_atom": -0.948, "band_gap_eV": 0.0, "magnetic_order_without_4f_moments": "none"}, "structure": {"cell": {"a": 3.596, "c": 8.758}, "sites": [["Tm", "2a", 0, 0, 0], ["Au", "4e", 0, 0, 0.3347]], "relaxed_in": "LDA", "starting_structure": "a measured one from the Crystallography Open Database", "before_relaxation": {"space_group": "I4/mmm", "cell": {"a": 3.644, "c": 8.896}, "sites": [["Tm", "2a", 0, 0, 0], ["Au", "4e", 0, 0, 0.333]]}}, "measured": ["Measured at an unlisted temperature: a = 3.644 Å and c = 8.896 Å (Atoji, The Journal of Chemical Physics, 1970; COD 1510472). The relaxed volume is 4.1% smaller. In the measured cell, the relaxed fractional coordinates put every atom within 0.02 Å of its measured place."], "notes_on_the_results": {"notes": ["Relaxed TmAu₂: space group I4/mmm, 3 atoms in the primitive cell, 18.87 Å³ per atom, 16.51 g/cm³", "Neighbours: Tm has 10 Au at 2.93 Å and 4 Tm at 3.60 Å. Au has 5 Au (1 at 2.90 and 4 at 2.94 Å) and 5 Tm at 2.93 Å.", "Formation energy: −0.948 eV per atom, from hcp Tm (space group P6_3/mmc) and fcc Au (space group Fm-3m).", "Magnetism: no moments. No lower state came from starting with parallel spins. Tm's 4f moment is left out, since its 4f electrons are held in the core.", "Band gap (LDA): none, so it is a metal. The density of states at the Fermi level, averaged over about 0.1 eV, is 0.32 per eV per atom."]}, "run_times": {"this_calculation": ["Our DFT code, LDA single point, 4 runs (3 atoms): from 2 s (576 k-points, light settings) to 3 s (576 k-points, spin-polarised, light settings) on 4 vCPUs (AMD EPYC), summing to 10 s.", "Our DFT code, LDA relaxation, 2 runs (3 atoms): 10 s (600 k-points, 8 steps) and 26 s (4,000 k-points, 5 steps) on 4 vCPUs (AMD EPYC).", "Our DFT code, LDA single point with band energies (3 atoms, 864 k-points, bands at 336 k-points): 13 s on 4 vCPUs (Intel Xeon).", "Together these used 3.9 vCPU-minutes."]}}